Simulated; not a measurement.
{"material": "amorphous Si₀.₉Ti₀.₁O₁.₇₁N₀.₁₉ on Si₃Ge", "family": "amorphous insulators on silicon, germanium and other cubic channels", "design": {"channel": "Si3Ge", "host": "Si", "guest": "Ti", "share": 0.1, "nitrogen": 0.1}, "what": "one periodic stack of amorphous Si₀.₉Ti₀.₁O₁.₇₁N₀.₁₉ and Si₃Ge(001), with two interfaces", "formula": "Ti5Ge24N10O93Si105", "method": "A stack is periodic, with two abrupt interfaces on Si₃Ge(001), and has no native oxide, interlayer, hydrogen or fixed charge. The insulator has just enough extra anions to take the electrons of the faces' cut bonds. The channel is an unstrained, ordered cell of eight atoms, and not a random alloy. The insulator was melted and quenched between the faces by the learned potential PET-MAD, with every mass set to 25 u, under restraints that keep the channel whole, its back bonds free of anions, the anions apart and the film unpolarised. Then r²SCAN relaxed it for up to about eight steps at one k-point, with the channel's inner planes held, and lined up the two sides by the potentials at their atoms. The insulator's edges are medians over 6 cells of the glass alone, which PET-MAD quenched and r²SCAN relaxed. They are from PBE0 with 1/ε∞ of exact exchange, in one snapshot of PET-MAD's zero-point and 300 K vibrations. The channel's edges are HSE06's at r²SCAN's lattice, with the valence edge raised as spin–orbit coupling raises r²SCAN's. The code is our DFT code, but for the channel's lattice and spin–orbit shift and the glass's ε∞, which are VASP's.", "check_against_measurements": {"summary": "This method failed its check, against internal photoemission from one group on 12 channels and photoemission from seven groups on silicon. Between channels, a change in the insulator's conduction edge over the channel's valence edge was 0.68 eV off (root mean square), where 0.5 was allowed and predicting no change gives 0.70. A change of insulator was 0.69 eV off for electrons, against 0.64, and 0.87 for holes, against 0.92. Without silica, both were about twice as far off as predicting no change. Against internal photoemission, the conduction edges of insulators other than silica lay 0.5 eV too low on silicon, on average, and 0.5 eV too high on germanium. Barriers for holes were 0.7 eV too high on average, and Al₂O₃'s and HfO₂'s on silicon 0.9 to 2.3 eV too high. Nine of the alloy channels weren't compared, SiGe among them. The channel's gap, which the barrier for electrons subtracts, is unchecked, as are the density, the permittivity and the bonds.", "properties": {}}, "caveats": ["The potential feels no long-range field, and it sets where the ions near the interface end up, and so the interface's dipole. Melting eight pairs again in r²SCAN moved their mean barriers by up to 0.7 eV, and the standard errors leave that out.", "A stack has a gap if r²SCAN gives it over 0.3 eV at its one k-point. The others are averaged in, and the mean is unsound if they are the majority.", "By our own rule, a cell is partly crystallised if its cations' strongest Bragg peak is over half a perfect crystal's. Glassy ones have 0.15 to 0.4 of it, and some lie between.", "The hybrid's gaps of these glasses can miss those of real films by about 2 eV either way. Silica's is 9.9 eV against a measured 8.9 (Afanas'ev and Stesmans, 2000)."], "against_photoemission": "This very pair wasn't compared. In the check's SiO₂ on Si, the insulator's conduction edge over the channel's valence edge is 0.11 eV below the median of 3 series of measurements (whose values span 0.2 eV), and the barrier for holes is 1.13 eV above the median of 5 series of measurements (whose values span 0.5 eV). Nitrogen moves the valence edge, and this design may miss by another amount.", "this_stack": {"electron_barrier_ev": 2.997, "hole_barrier_ev": 3.489, "r2scan_gap_at_one_k_point_ev": 0.379}, "mean_of_all_stacks": {"electron_barrier_ev": null, "hole_barrier_ev": null, "percent_with_a_gap": 40.0}, "partly_crystallised": false, "strongest_bragg_peak_of_the_cations": 0.178, "mean_atom_of_the_channel_faces": {"bonds_to_insulator_anions": 1.812, "bonds_to_insulator_cations": 0.062, "bonds_along_the_face": 0.125, "share_with_under_four_bonds": 0.125}, "largest_force_left_ev_angstrom": 0.061, "quench_ps": 13.8, "structure_from_learned_potential": {"lattice_angstrom": [[10.99, 0.0, 0.0], [0.0, 10.99, 0.0], [0.0, 0.0, 33.483]], "sites_fractional": [["Si", 0.9517, 0.9467, 0.4105], ["Si", 0.2938, 0.2659, 0.4069], ["Si", 0.0464, 0.538, 0.4158], ["Si", 0.265, 0.7499, 0.4186], ["Si", 0.4765, 0.9627, 0.4128], ["Si", 0.7556, 0.2506, 0.4043], ["Si", 0.5043, 0.4727, 0.4105], ["Si", 0.7883, 0.7841, 0.4071], ["Ge", 0.1304, 0.3755, 0.3736], ["Si", 0.3885, 0.1164, 0.3679], ["Ge", 0.1255, 0.865, 0.3745], ["Si", 0.3846, 0.6224, 0.3742], ["Ge", 0.6272, 0.3691, 0.3641], ["Si", 0.8808, 0.1145, 0.3696], ["Ge", 0.6271, 0.8722, 0.3691], ["Si", 0.8909, 0.6275, 0.3719], ["Si", 0.0034, 0.2487, 0.3304], ["Ge", 0.246, 0.9989, 0.33], ["Si", 0.0033, 0.7507, 0.3284], ["Ge", 0.2553, 0.5028, 0.33], ["Si", 0.4986, 0.2457, 0.326], ["Ge", 0.7496, 0.0013, 0.3273], ["Si", 0.4998, 0.7448, 0.3292], ["Ge", 0.7576, 0.5062, 0.3289], ["Si", 0.1236, 0.1264, 0.2872], ["Si", 0.3764, 0.3736, 0.2872], ["Si", 0.1236, 0.6264, 0.2872], ["Si", 0.3764, 0.8736, 0.2872], ["Si", 0.6236, 0.1264, 0.2872], ["Si", 0.8764, 0.3736, 0.2872], ["Si", 0.6236, 0.6264, 0.2872], ["Si", 0.8764, 0.8736, 0.2872], ["Si", 0.9986, 0.0014, 0.2471], ["Si", 0.2514, 0.2486, 0.2471], ["Si", 0.9986, 0.5014, 0.2471], ["Si", 0.2514, 0.7486, 0.2471], ["Si", 0.4986, 0.0014, 0.2471], ["Si", 0.7514, 0.2486, 0.2471], ["Si", 0.4986, 0.5014, 0.2471], ["Si", 0.7514, 0.7486, 0.2471], ["Ge", 0.1236, 0.3736, 0.206], ["Si", 0.3764, 0.1264, 0.206], ["Ge", 0.1236, 0.8736, 0.206], ["Si", 0.3764, 0.6264, 0.206], ["Ge", 0.6236, 0.3736, 0.206], ["Si", 0.8764, 0.1264, 0.206], ["Ge", 0.6236, 0.8736, 0.206], ["Si", 0.8764, 0.6264, 0.206], ["Si", 0.9986, 0.2486, 0.1641], ["Ge", 0.2514, 0.0014, 0.1641], ["Si", 0.9986, 0.7486, 0.1641], ["Ge", 0.2514, 0.5014, 0.1641], ["Si", 0.4986, 0.2486, 0.1641], ["Ge", 0.7514, 0.0014, 0.1641], ["Si", 0.4986, 0.7486, 0.1641], ["Ge", 0.7514, 0.5014, 0.1641], ["Si", 0.1236, 0.1264, 0.1231], ["Si", 0.3764, 0.3736, 0.1231], ["Si", 0.1236, 0.6264, 0.1231], ["Si", 0.3764, 0.8736, 0.1231], ["Si", 0.6236, 0.1264, 0.1231], ["Si", 0.8764, 0.3736, 0.1231], ["Si", 0.6236, 0.6264, 0.1231], ["Si", 0.8764, 0.8736, 0.1231], ["Si", 0.0038, 0.9977, 0.0807], ["Si", 0.2434, 0.2509, 0.0828], ["Si", 0.9945, 0.5077, 0.0832], ["Si", 0.2479, 0.7506, 0.0824], ["Si", 0.4929, 0.0073, 0.0818], ["Si", 0.7517, 0.2463, 0.0818], ["Si", 0.5031, 0.5006, 0.0837], ["Si", 0.7471, 0.7514, 0.0817], ["Ge", 0.1186, 0.3832, 0.043], ["Si", 0.357, 0.1222, 0.0408], ["Ge", 0.1155, 0.8597, 0.0371], ["Si", 0.3867, 0.6348, 0.0452], ["Ge", 0.6076, 0.3582, 0.0413], ["Si", 0.8844, 0.1313, 0.0401], ["Ge", 0.6151, 0.878, 0.0406], ["Si", 0.8759, 0.6333, 0.0399], ["Si", 0.9771, 0.2857, 0.0005], ["Ge", 0.2522, 0.9744, 0.9929], ["Si", 0.9762, 0.7584, 0.9912], ["Ge", 0.277, 0.4935, 0.0063], ["Si", 0.4564, 0.2566, 0.9991], ["Ge", 0.7872, 0.9654, 0.0052], ["Si", 0.4723, 0.7751, 0.999], ["Ge", 0.755, 0.4828, 0.0051], ["O", 0.7077, 0.0956, 0.5076], ["O", 0.5209, 0.3696, 0.9156], ["O", 0.0551, 0.8582, 0.8934], ["Si", 0.4616, 0.6503, 0.7148], ["Si", 0.5432, 0.3795, 0.587], ["O", 0.949, 0.3036, 0.8903], ["O", 0.3297, 0.3689, 0.5073], ["O", 0.4046, 0.1776, 0.8862], ["O", 0.7197, 0.5995, 0.5125], ["O", 0.1187, 0.0955, 0.5339], ["Si", 0.2701, 0.1767, 0.867], ["O", 0.9271, 0.5303, 0.7612], ["Si", 0.2156, 0.7723, 0.6969], ["O", 0.6096, 0.9164, 0.6613], ["Ti", 0.9926, 0.0917, 0.4991], ["O", 0.633, 0.7699, 0.8203], ["Si", 0.941, 0.1738, 0.8675], ["O", 0.3995, 0.2894, 0.6805], ["O", 0.4367, 0.4089, 0.8153], ["O", 0.1869, 0.0004, 0.9447], ["N", 0.8927, 0.2813, 0.754], ["O", 0.1652, 0.0759, 0.6915], ["O", 0.7605, 0.1058, 0.7177], ["O", 0.515, 0.6953, 0.4834], ["O", 0.6369, 0.1694, 0.8976], ["Ti", 0.1024, 0.7733, 0.6088], ["O", 0.0579, 0.0865, 0.6152], ["O", 0.2169, 0.002, 0.7764], ["Si", 0.0299, 0.5137, 0.5813], ["O", 0.9984, 0.4838, 0.4591], ["O", 0.6388, 0.988, 0.8465], ["O", 0.6859, 0.559, 0.9225], ["O", 0.908, 0.6583, 0.6958], ["O", 0.5148, 0.7058, 0.6742], ["O", 0.7723, 0.71, 0.7608], ["Si", 0.9802, 0.8254, 0.8521], ["O", 0.4897, 0.0036, 0.5858], ["Si", 0.616, 0.4353, 0.728], ["O", 0.6576, 0.4333, 0.5626], ["O", 0.9788, 0.2434, 0.4786], ["N", 0.9084, 0.0222, 0.5459], ["O", 0.0251, 0.1797, 0.828], ["O", 0.0343, 0.9198, 0.8193], ["O", 0.9612, 0.7971, 0.6332], ["O", 0.7119, 0.0924, 0.588], ["O", 0.9475, 0.175, 0.6767], ["Si", 0.5768, 0.3655, 0.8157], ["N", 0.4773, 0.4974, 0.7133], ["Si", 0.5871, 0.4801, 0.8939], ["O", 0.1187, 0.8987, 0.5759], ["O", 0.0425, 0.4888, 0.6291], ["O", 0.5234, 0.237, 0.5761], ["Si", 0.5406, 0.2806, 0.6668], ["Si", 0.1438, 0.5977, 0.9321], ["O", 0.0512, 0.2514, 0.9606], ["Si", 0.3852, 0.2851, 0.4728], ["O", 0.2152, 0.7501, 0.6497], ["O", 0.0418, 0.6818, 0.9556], ["O", 0.9961, 0.0778, 0.8991], ["Si", 0.3858, 0.7338, 0.5027], ["Si", 0.1301, 0.9995, 0.7345], ["O", 0.6357, 0.4127, 0.7747], ["Si", 0.0695, 0.322, 0.9179], ["O", 0.5461, 0.7101, 0.9633], ["Si", 0.861, 0.7635, 0.6661], ["Si", 0.5937, 0.6802, 0.919], ["O", 0.2947, 0.3789, 0.747], ["N", 0.1211, 0.8554, 0.72], ["O", 0.7259, 0.5233, 0.7142], ["Si", 0.7712, 0.4835, 0.5373], ["O", 0.5304, 0.6926, 0.7548], ["Si", 0.9857, 0.4035, 0.7477], ["Si", 0.3513, 0.4096, 0.7041], ["O", 0.4156, 0.4489, 0.5803], ["O", 0.6361, 0.9023, 0.7519], ["O", 0.1437, 0.279, 0.6486], ["O", 0.6432, 0.8023, 0.8983], ["O", 0.0765, 0.6521, 0.5746], ["Si", 0.1175, 0.4163, 0.6632], ["O", 0.5425, 0.7732, 0.5996], ["Si", 0.6896, 0.8532, 0.8554], ["Si", 0.9094, 0.3678, 0.4677], ["O", 0.7324, 0.7262, 0.4485], ["O", 0.5046, 0.2172, 0.4888], ["N", 0.4043, 0.3655, 0.4282], ["Si", 0.6022, 0.1132, 0.4732], ["O", 0.3202, 0.6942, 0.7181], ["N", 0.2139, 0.029, 0.8622], ["O", 0.2655, 0.2481, 0.8248], ["Si", 0.7529, 0.0215, 0.5473], ["O", 0.6025, 0.5188, 0.4448], ["O", 0.2899, 0.7627, 0.4676], ["Ti", 0.6976, 0.9612, 0.7056], ["N", 0.5313, 0.9915, 0.457], ["Si", 0.0107, 0.2111, 0.7821], ["O", 0.5987, 0.2194, 0.8209], ["Si", 0.896, 0.1597, 0.7219], ["Ti", 0.2916, 0.473, 0.5455], ["Si", 0.1172, 0.9904, 0.9021], ["O", 0.836, 0.8431, 0.8553], ["O", 0.2494, 0.4745, 0.6752], ["O", 0.1982, 0.6504, 0.891], ["O", 0.2564, 0.5809, 0.9625], ["O", 0.834, 0.8817, 0.6936], ["Si", 0.5711, 0.1177, 0.6], ["O", 0.0355, 0.4192, 0.703], ["O", 0.6696, 0.8962, 0.547], ["Si", 0.6669, 0.131, 0.8527], ["O", 0.1862, 0.2581, 0.8977], ["Si", 0.0473, 0.0273, 0.5712], ["O", 0.1316, 0.4334, 0.5585], ["O", 0.6797, 0.1808, 0.4377], ["O", 0.3701, 0.3733, 0.9884], ["O", 0.4997, 0.6028, 0.8905], ["Si", 0.1834, 0.9387, 0.8197], ["N", 0.5042, 0.1682, 0.9635], ["O", 0.5637, 0.1482, 0.6475], ["O", 0.5754, 0.3846, 0.6342], ["O", 0.2751, 0.2028, 0.4522], ["O", 0.0894, 0.3449, 0.7786], ["O", 0.3718, 0.8673, 0.9812], ["N", 0.0091, 0.0884, 0.7502], ["O", 0.4241, 0.8392, 0.5344], ["Si", 0.6007, 0.7788, 0.6437], ["O", 0.8897, 0.505, 0.5657], ["O", 0.8426, 0.3538, 0.4247], ["O", 0.2174, 0.5473, 0.8193], ["O", 0.2353, 0.7979, 0.8268], ["N", 0.8764, 0.8653, 0.9781], ["O", 0.3673, 0.8652, 0.4078], ["Si", 0.0824, 0.1484, 0.6586], ["O", 0.6455, 0.436, 0.8522], ["O", 0.3233, 0.6228, 0.5276], ["Si", 0.1743, 0.6686, 0.8431], ["Si", 0.6426, 0.7693, 0.7726], ["O", 0.9851, 0.9889, 0.4562], ["O", 0.6249, 0.3055, 0.7052], ["Si", 0.5316, 0.8765, 0.5649], ["O", 0.1498, 0.6379, 0.4243], ["O", 0.7373, 0.7222, 0.6432], ["Si", 0.8328, 0.6059, 0.7338], ["O", 0.8667, 0.3767, 0.9879], ["O", 0.0822, 0.4658, 0.9246], ["O", 0.8133, 0.3881, 0.5032], ["Si", 0.5114, 0.2195, 0.9174], ["Si", 0.643, 0.6352, 0.4728], ["O", 0.8118, 0.144, 0.8485], ["Ti", 0.2771, 0.397, 0.801], ["O", 0.0255, 0.6895, 0.8399]]}, "structure_after_r2scan": {"lattice_angstrom": [[10.99, 0.0, 0.0], [0.0, 10.99, 0.0], [0.0, 0.0, 33.483]], "sites_fractional": [["Si", 0.9494, 0.95, 0.4116], ["Si", 0.296, 0.2703, 0.4089], ["Si", 0.0461, 0.5396, 0.4162], ["Si", 0.2651, 0.7505, 0.4174], ["Si", 0.4721, 0.9654, 0.4126], ["Si", 0.7557, 0.2488, 0.4035], ["Si", 0.5071, 0.4771, 0.4105], ["Si", 0.7886, 0.7889, 0.4084], ["Ge", 0.1313, 0.3758, 0.3743], ["Si", 0.3841, 0.1207, 0.3678], ["Ge", 0.122, 0.8696, 0.3745], ["Si", 0.3863, 0.6223, 0.3736], ["Ge", 0.629, 0.3713, 0.3642], ["Si", 0.8829, 0.1152, 0.3694], ["Ge", 0.6289, 0.8728, 0.3683], ["Si", 0.8888, 0.63, 0.3725], ["Si", 0.0046, 0.2495, 0.3306], ["Ge", 0.2459, 0.9994, 0.3301], ["Si", 0.0034, 0.7507, 0.3286], ["Ge", 0.256, 0.5029, 0.3302], ["Si", 0.4994, 0.247, 0.3264], ["Ge", 0.751, 0.003, 0.327], ["Si", 0.4993, 0.746, 0.3293], ["Ge", 0.7592, 0.5082, 0.3288], ["Si", 0.1236, 0.1264, 0.2872], ["Si", 0.3764, 0.3736, 0.2872], ["Si", 0.1236, 0.6264, 0.2872], ["Si", 0.3764, 0.8736, 0.2872], ["Si", 0.6236, 0.1264, 0.2872], ["Si", 0.8764, 0.3736, 0.2872], ["Si", 0.6236, 0.6264, 0.2872], ["Si", 0.8764, 0.8736, 0.2872], ["Si", 0.9986, 0.0014, 0.2471], ["Si", 0.2514, 0.2486, 0.2471], ["Si", 0.9986, 0.5014, 0.2471], ["Si", 0.2514, 0.7486, 0.2471], ["Si", 0.4986, 0.0014, 0.2471], ["Si", 0.7514, 0.2486, 0.2471], ["Si", 0.4986, 0.5014, 0.2471], ["Si", 0.7514, 0.7486, 0.2471], ["Ge", 0.1236, 0.3736, 0.206], ["Si", 0.3764, 0.1264, 0.206], ["Ge", 0.1236, 0.8736, 0.206], ["Si", 0.3764, 0.6264, 0.206], ["Ge", 0.6236, 0.3736, 0.206], ["Si", 0.8764, 0.1264, 0.206], ["Ge", 0.6236, 0.8736, 0.206], ["Si", 0.8764, 0.6264, 0.206], ["Si", 0.9986, 0.2486, 0.1641], ["Ge", 0.2514, 0.0014, 0.1641], ["Si", 0.9986, 0.7486, 0.1641], ["Ge", 0.2514, 0.5014, 0.1641], ["Si", 0.4986, 0.2486, 0.1641], ["Ge", 0.7514, 0.0014, 0.1641], ["Si", 0.4986, 0.7486, 0.1641], ["Ge", 0.7514, 0.5014, 0.1641], ["Si", 0.1236, 0.1264, 0.1231], ["Si", 0.3764, 0.3736, 0.1231], ["Si", 0.1236, 0.6264, 0.1231], ["Si", 0.3764, 0.8736, 0.1231], ["Si", 0.6236, 0.1264, 0.1231], ["Si", 0.8764, 0.3736, 0.1231], ["Si", 0.6236, 0.6264, 0.1231], ["Si", 0.8764, 0.8736, 0.1231], ["Si", 0.0032, 0.9968, 0.0812], ["Si", 0.2427, 0.2511, 0.0836], ["Si", 0.9949, 0.5064, 0.0838], ["Si", 0.2468, 0.7513, 0.0832], ["Si", 0.4926, 0.0061, 0.0822], ["Si", 0.7506, 0.2473, 0.0819], ["Si", 0.5034, 0.4994, 0.0838], ["Si", 0.7451, 0.7527, 0.082], ["Ge", 0.1175, 0.3815, 0.0433], ["Si", 0.3524, 0.119, 0.0423], ["Ge", 0.1121, 0.8566, 0.0377], ["Si", 0.3826, 0.6326, 0.0466], ["Ge", 0.5987, 0.3517, 0.0406], ["Si", 0.8817, 0.1282, 0.0409], ["Ge", 0.6117, 0.877, 0.0401], ["Si", 0.8746, 0.6333, 0.0413], ["Si", 0.9759, 0.2805, 0.0025], ["Ge", 0.2469, 0.9731, 0.9944], ["Si", 0.9729, 0.7542, 0.9923], ["Ge", 0.2736, 0.4938, 0.0074], ["Si", 0.4431, 0.2498, 0.999], ["Ge", 0.786, 0.9628, 0.0062], ["Si", 0.4651, 0.772, 0.0008], ["Ge", 0.7607, 0.4702, 0.0138], ["O", 0.7107, 0.0903, 0.5044], ["O", 0.497, 0.3625, 0.9151], ["O", 0.0399, 0.8522, 0.8957], ["Si", 0.4414, 0.6508, 0.7163], ["Si", 0.54, 0.3949, 0.5877], ["O", 0.9417, 0.2999, 0.8927], ["O", 0.3426, 0.3775, 0.5085], ["O", 0.3938, 0.1659, 0.8842], ["O", 0.7238, 0.6024, 0.512], ["O", 0.1115, 0.0927, 0.5362], ["Si", 0.2569, 0.1679, 0.867], ["O", 0.915, 0.5344, 0.7624], ["Si", 0.1902, 0.7661, 0.7028], ["O", 0.5766, 0.9176, 0.6684], ["Ti", 0.9883, 0.0919, 0.5006], ["O", 0.615, 0.7657, 0.8223], ["Si", 0.9304, 0.1709, 0.8694], ["O", 0.3943, 0.2912, 0.68], ["O", 0.4225, 0.3993, 0.8165], ["O", 0.1751, 0.9933, 0.9464], ["N", 0.879, 0.2838, 0.7555], ["O", 0.1427, 0.0613, 0.6939], ["O", 0.7407, 0.1131, 0.7196], ["O", 0.5148, 0.697, 0.4861], ["O", 0.6242, 0.1689, 0.8991], ["Ti", 0.0826, 0.7746, 0.6131], ["O", 0.0444, 0.0894, 0.6171], ["O", 0.1973, 0.9971, 0.7784], ["Si", 0.0303, 0.5112, 0.5822], ["O", 0.9971, 0.4841, 0.4592], ["O", 0.6287, 0.9828, 0.8498], ["O", 0.6674, 0.549, 0.9237], ["O", 0.8876, 0.6647, 0.6969], ["O", 0.4808, 0.7018, 0.6731], ["O", 0.76, 0.7144, 0.7635], ["Si", 0.9652, 0.8168, 0.8546], ["O", 0.4804, 0.0192, 0.5842], ["Si", 0.6021, 0.4377, 0.7302], ["O", 0.6583, 0.4417, 0.5637], ["O", 0.98, 0.2447, 0.48], ["N", 0.9015, 0.0225, 0.5474], ["O", 0.0115, 0.1792, 0.8294], ["O", 0.0171, 0.9121, 0.8216], ["O", 0.9337, 0.7978, 0.633], ["O", 0.7023, 0.1085, 0.5844], ["O", 0.9315, 0.1734, 0.6788], ["Si", 0.5635, 0.3581, 0.817], ["N", 0.4614, 0.498, 0.7171], ["Si", 0.5679, 0.473, 0.895], ["O", 0.1087, 0.8988, 0.5802], ["O", 0.0362, 0.4765, 0.6294], ["O", 0.5119, 0.2543, 0.5758], ["Si", 0.5357, 0.2879, 0.6662], ["Si", 0.1385, 0.5922, 0.9336], ["O", 0.0467, 0.244, 0.9622], ["Si", 0.3914, 0.2906, 0.4738], ["O", 0.1879, 0.7459, 0.6554], ["O", 0.0361, 0.6757, 0.9568], ["O", 0.9843, 0.0732, 0.9007], ["Si", 0.3838, 0.7419, 0.5023], ["Si", 0.1058, 0.9917, 0.7378], ["O", 0.623, 0.4081, 0.7765], ["Si", 0.0639, 0.3155, 0.9197], ["O", 0.5344, 0.7022, 0.9652], ["Si", 0.8359, 0.769, 0.6675], ["Si", 0.5776, 0.6713, 0.9206], ["O", 0.2829, 0.3632, 0.7475], ["N", 0.0926, 0.8452, 0.7262], ["O", 0.7097, 0.5294, 0.7176], ["Si", 0.772, 0.4856, 0.5372], ["O", 0.5191, 0.7031, 0.7532], ["Si", 0.9715, 0.4059, 0.7491], ["Si", 0.3408, 0.4047, 0.7057], ["O", 0.4173, 0.473, 0.5808], ["O", 0.6286, 0.9106, 0.7574], ["O", 0.1358, 0.2714, 0.655], ["O", 0.6273, 0.7939, 0.9003], ["O", 0.0733, 0.6516, 0.5788], ["Si", 0.1076, 0.4112, 0.6658], ["O", 0.5214, 0.7896, 0.6019], ["Si", 0.6746, 0.8458, 0.8578], ["Si", 0.9087, 0.3674, 0.4682], ["O", 0.7293, 0.7375, 0.45], ["O", 0.5106, 0.2193, 0.4884], ["N", 0.4073, 0.3699, 0.4287], ["Si", 0.6016, 0.1117, 0.4716], ["O", 0.2995, 0.6918, 0.723], ["N", 0.1984, 0.0212, 0.8634], ["O", 0.2483, 0.241, 0.8251], ["Si", 0.7463, 0.0254, 0.5467], ["O", 0.6043, 0.5276, 0.4443], ["O", 0.2932, 0.771, 0.4657], ["Ti", 0.6768, 0.9677, 0.7093], ["N", 0.524, 0.9911, 0.4572], ["Si", 0.9954, 0.2121, 0.7836], ["O", 0.5877, 0.2122, 0.8219], ["Si", 0.878, 0.1614, 0.7238], ["Ti", 0.2934, 0.4833, 0.5453], ["Si", 0.1039, 0.9837, 0.9039], ["O", 0.8207, 0.8313, 0.858], ["O", 0.2381, 0.4718, 0.6776], ["O", 0.1884, 0.6431, 0.8917], ["O", 0.2525, 0.5813, 0.9637], ["O", 0.812, 0.8894, 0.6944], ["Si", 0.5628, 0.1333, 0.5977], ["O", 0.0214, 0.4233, 0.7044], ["O", 0.6605, 0.9023, 0.5491], ["Si", 0.6558, 0.1265, 0.8547], ["O", 0.1786, 0.2498, 0.8991], ["Si", 0.0378, 0.0267, 0.5735], ["O", 0.1358, 0.4373, 0.5588], ["O", 0.6756, 0.1729, 0.4345], ["O", 0.3655, 0.3728, 0.9898], ["O", 0.4814, 0.5966, 0.8921], ["Si", 0.166, 0.9313, 0.8212], ["N", 0.4792, 0.1601, 0.9626], ["O", 0.5623, 0.158, 0.6456], ["O", 0.5697, 0.3958, 0.6349], ["O", 0.2788, 0.2089, 0.4542], ["O", 0.0748, 0.3458, 0.7801], ["O", 0.3659, 0.8656, 0.9832], ["N", 0.9887, 0.0873, 0.7526], ["O", 0.4173, 0.8489, 0.5338], ["Si", 0.5713, 0.785, 0.6471], ["O", 0.892, 0.5036, 0.5651], ["O", 0.8404, 0.3498, 0.4258], ["O", 0.2037, 0.5403, 0.8197], ["O", 0.2192, 0.7908, 0.8277], ["N", 0.8748, 0.8623, 0.9796], ["O", 0.3672, 0.8656, 0.404], ["Si", 0.0668, 0.1432, 0.6617], ["O", 0.6296, 0.4293, 0.8538], ["O", 0.314, 0.6334, 0.5264], ["Si", 0.1604, 0.6608, 0.844], ["Si", 0.6294, 0.7733, 0.7747], ["O", 0.9838, 0.9886, 0.4575], ["O", 0.6164, 0.3122, 0.7054], ["Si", 0.5204, 0.888, 0.5658], ["O", 0.1505, 0.6393, 0.4245], ["O", 0.7082, 0.7282, 0.6472], ["Si", 0.8187, 0.6108, 0.7359], ["O", 0.8662, 0.3736, 0.9898], ["O", 0.0803, 0.4581, 0.9277], ["O", 0.8108, 0.3882, 0.5033], ["Si", 0.4938, 0.2124, 0.9169], ["Si", 0.6433, 0.6413, 0.4735], ["O", 0.8003, 0.1421, 0.8511], ["Ti", 0.2637, 0.3891, 0.8014], ["O", 0.0114, 0.6812, 0.8424]]}, "definitions": "The barrier for holes is the channel's valence edge less the insulator's, and that for electrons is the insulator's conduction edge less the channel's. By our own rule, the glass's valence edge passes over one filled level for every 20 anions, which in oxides usually puts it 0.2 to 0.7 eV under the highest, and with nitrogen can put it further. Its conduction edge passes over up to as many empty levels that are spread over fewer than ten atoms.", "notes_on_the_results": {"why_null": "Most of this design's stacks have no gap, so charge can cross their interfaces and pin the line-up. The mean barriers are left null, as are those of each stack with no gap."}, "run_times": ["r²SCAN and HSE06 on the channel's crystal in our DFT code (8 atoms): 120 s on 16 vCPUs (Intel Xeon).", "melt, quench and vibrations of the glass with PET-MAD, 6 runs (116 atoms): 2,760 to 3,113 s each on 4 vCPUs (AMD EPYC).", "r²SCAN relaxation of the glass in our DFT code, 6 runs (116 atoms): 142 to 260 s each on 16 vCPUs (AMD EPYC).", "levels of the glass in our DFT code, once with HSE06 and twice with dielectric-dependent PBE0, 6 runs (116 atoms): 180 to 379 s each on 16 vCPUs (AMD EPYC, Intel Xeon).", "melt and quench of the insulator on the channel with PET-MAD, 10 runs (237 atoms): 1,111 to 1,862 s each on 16 vCPUs (AMD EPYC).", "r²SCAN relaxation of the stack in our DFT code, 10 runs (237 atoms): 158 to 699 s each on 16 vCPUs (AMD EPYC, Intel Xeon)."]}